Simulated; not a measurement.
{"formula": "Cs3RbCu2F9", "space_group": "P-3m1", "property": "Bader charges", "method": {"name": "r²SCAN, with Bader's analysis of the density", "program": "our DFT code", "known_error": "In our tests on over 100 crystals, our DFT code's and VASP's mean charges of an element differed by 0.01 e in the median, and by about 0.3 e at most, in perchlorates, where our DFT code's match a calculation with all the electrons."}, "notes": ["A Bader charge is not an oxidation state: in a salt it's usually smaller, and in an alloy it also counts how the atoms share the space.", "Our own script averages the atoms' charges, and gives any maximum of the density on a bond between two like atoms of a non-metal or metalloid to those atoms.", "The remaining notes are on the crystal's structure and ground state.", "r²SCAN can choose the wrong magnetic order, or give one to a crystal that really has none."], "caution": "The crystal's structure or ground state is in some doubt; see the notes after the results.", "structure": {"cell": {"a": 6.173, "c": 7.857}, "sites": [["Cs", "1a", 0, 0, 0], ["Cs", "2d", "1/3", "2/3", 0.3322], ["Rb", "1b", 0, 0, 0.5], ["Cu", "2d", "1/3", "2/3", 0.8599], ["F", "3e", 0.5, 0, 0], ["F", "6i", 0.1889, 0.8111, 0.7174]], "relaxed_in": "r²SCAN", "starting_structure": "a calculated one from the Alexandria database"}, "values": {"mean_charges_e": {"Cs": 0.92, "Rb": 0.9, "Cu": 1.57, "F": -0.76}, "mean_basin_volumes_Å3": {"Cs": 31.5, "Rb": 22.1, "Cu": 8.3, "F": 14.0}}, "ground_state": {"method": "r²SCAN", "program": "our DFT code", "energy_above_hull_meV_per_atom": 47, "magnetic_order": "antiferromagnetic"}, "notes_on_the_results": {"notes": ["The remaining notes are on the crystal's structure and ground state.", "In its magnetic order, a distortion strains the crystal by up to 2.2% and shifts atoms by up to 0.06 Å, which is averaged out in the structure that is given.", "Without a U, the gap in r²SCAN of a compound with moments on an open d shell can be several times too narrow."]}, "run_times": {"this_property": ["Our DFT code, r²SCAN single point with Bader charges (30 atoms, 72 k-points, spin-polarised): 58 s on 16 vCPUs (AMD EPYC)."]}}